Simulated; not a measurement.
{"material": "perovskite BaTiO₃, as a (001) film at 0% biaxial strain", "wanted": "its permittivity, soft modes and gap, as a capacitor's dielectric", "series": ["perovskite ATiO₃, as a (001) film at 0% biaxial strain: A changes", "perovskite BaTiO₃, as a (001) film under biaxial strain: the strain changes", "perovskite BaTiO₃, as a (hkl) film at 0% biaxial strain: the film's plane changes", "perovskite BaMO₃, as a (001) film at 0% biaxial strain: M changes"], "method": "Plane-wave PAW DFT in VASP 6.6.1 (a patched build, r10), at 0 K and without spin, in a neutral periodic cell, Ba₄Ti₄O₁₂. It has a cutoff of 600 eV, mostly the GW potentials, a correction for Pulay stress, and 16 k-points, moved a quarter of a step off Γ. The learned potential PET-MAD searched for distortions from 34 shaken starts, in 2 orientations, and PBEsol relaxed its lowest 3 minima and went on from the lowest. Each functional relaxed the atoms and the lattice itself, and went on downhill wherever a vibration at Γ was unstable, alone or with a strain, whose stiffness was taken from the learned potential. So only distortions with this cell's period were tried. The film is a bulk cell with no surfaces, which can stretch and shear out of its plane. Its strain is counted from the stress-free cell's lattice in the same functional, made cubic at its own volume, and is positive in tension. Force constants are by central differences: along all 57 directions in PBEsol, and along the soft and polar ones (8 in r²SCAN+rVV10 and 8 in the LDA) in the others, with PBEsol's between the rest. Optical permittivities and Born charges are by perturbation theory, which VASP doesn't have for meta-GGAs. So each permittivity that is labelled r²SCAN+rVV10 has that functional's structure and forces, but PBEsol's optical part and Born charges on that structure. For fields of 1 MV/cm, the atoms are relaxed at fixed strain under the field's forces on their zero-field Born charges, with the symmetry that the field leaves. Gaps are on a finer mesh through Γ. A hybrid's is for the r²SCAN+rVV10 structure, as PBEsol's gap there plus the hybrid's change from it on a coarse mesh. The dielectric-dependent hybrid is PBE0 with its share of exact exchange set to 1 over PBEsol's mean optical permittivity there.", "definitions": "Permittivities are relative and at fixed strain, for one domain with classical ions at 0 K, and have no part from moving walls, hopping defects or carriers. a, b and c are the conventional axes of the ideal perovskite structure, as this cell deforms them. Where it shears them, values along a, b and c are along the three perpendicular directions that lie nearest to them. A mean is a third of the trace. A numerical range is for every force constant being 0.1 eV/Å² stiffer or softer, and a permittivity is given as over a value where a direction that carries a dipole is too flat to resolve. The permittivity between two fields is the change in electric displacement over the change in field, each applied to the relaxed cell. An axis's soft mode is the lowest transverse vibration that gives at least a tenth of the ions' permittivity along it, or else the one that gives most. Where several give about a tenth, a slight change in the forces can change which that is. Even with no strain, a film's plane can split equal vibrations, and so their share. Vibrations within 5 per cm of each other count as one. A negative frequency is an imaginary one. A polar distortion is one that allows a polarisation which the ions on their ideal sites wouldn't, and may be only a dopant's off-centring. Shifts are from the nearest ideal sites, less the anions' mean shift. Their polarisation has no part from the electrons, and includes that of the atoms that move around a dopant or vacancy, which isn't ferroelectricity. Space groups hold within 0.012 Å, and coordinations are Hoppe's effective ones. A cell's framework is the bonds of the cations on Ti's sites, up to 1.3 times each one's mean length. The cell counts as its phase while it keeps most of the ideal framework's bonds, gains few others, and keeps roughly its shape, so it may be tilted, distorted, or rebuilt around a dopant.", "known_errors": ["Against measurements, where the first method is judged by marks that were set beforehand. In these checks alone, a cell with any polar distortion counts as having a 1/ε of 0, since none of the measured crystals is ferroelectric.", "1/ε of titanates and KTaO₃ at room temperature, in r²SCAN+rVV10, PBEsol and the LDA: 5 values are off by a mean 46%, 61% and 32%, or with signs −43%, −61% and −12% (mark 20%). That misses. Scored again afterwards, with each polar cell's own permittivity: 5 values are off by a mean 36%, 42% and 32%, or with signs −33%, −41% and −12%.", "1/ε of rutile, titanates and BaZrO₃ under 50 K, in r²SCAN+rVV10, PBEsol and the LDA: 6 values are off by a mean 32%, 49% and 31%, or with signs −27%, −49% and −2.7% (mark 20%). That misses.", "1/ε between undoped oxides or their axes, in r²SCAN+rVV10, PBEsol and the LDA: 20 changes are off by 23%, 24% and 26% of their mean size (mark 50%); the sign is right in 20, 20 and 20 of 20 (mark 80%). That passes. Scored again afterwards, with each polar cell's own permittivity: 20 changes are off by 24%, 26% and 26% of their mean size; the sign is right in 20, 19 and 20 of 20.", "Whether a crystal, alloy or strained film is ferroelectric when cold, in r²SCAN+rVV10, PBEsol and the LDA: it's right in 17, 15 and 17 of 19 (mark 80%). That passes.", "Anatase's soft mode under strain, with no measurement on strained rutile, in r²SCAN+rVV10, PBEsol and the LDA: 3 changes are off by 113%, 121% and 62% of their mean size (mark 50%); the sign is right in 3, 3 and 3 of 3 (mark 100%). That misses.", "SrTiO₃'s permittivity between ±1 MV/cm at room temperature, from a fit that is probably extrapolated, and which of two directions in rutile a field lowers more, in r²SCAN+rVV10, PBEsol and the LDA: 1 value is off by 39%, 54% and 17%, or with signs 39%, 54% and 17% (mark 30%); the sign is right in 1, 1 and 1 of 1 (mark 100%). That misses.", "Undoped oxides' soft modes at room temperature, in r²SCAN+rVV10, PBEsol and the LDA: 11 values are off by a mean 17%, 27% and 15%, or with signs −14%, −27% and −9% (mark 15%). That misses.", "Lattice constants from rutile to RuO₂, IrO₂ and SnO₂, in r²SCAN+rVV10, PBEsol and the LDA: 6 changes are off by 10%, 17% and 16% of their mean size (mark 20%); the sign is right in 6, 6 and 6 of 6 (mark 100%). That passes.", "Undoped oxides' lattice constants at room temperature, in r²SCAN+rVV10, PBEsol and the LDA: 12 values are off by a mean 0.2%, 0.3% and 1.2%, or with signs −0.2%, −0.3% and −1.2% (mark 0.5%). That passes.", "Undoped oxides' optical permittivity, which for the first method is PBEsol's on its structure, in r²SCAN+rVV10, PBEsol and the LDA: 7 values are off by a mean 15%, 16% and 15%, or with signs 15%, 16% and 15% (mark 10%). That misses.", "Undoped oxides' gaps, mostly optical ones, in HSE06, the dielectric-dependent hybrid, r²SCAN+rVV10, PBEsol and the LDA: 18 values are off by a mean 8%, 6%, 29%, 42% and 40%, or with signs −2.6%, 3.0%, −29%, −42% and −40% (mark 10%); 11 changes are off by 38%, 20%, 38%, 48% and 43% of their mean size (mark 50%); the sign is right in 10, 11, 10, 9 and 10 of 11 (mark 80%). That passes.", "A ferroelectric cell's permittivity is that of one frozen domain. So a dopant or strain that makes it more polar can lower it here, and yet raise it at room temperature, by bringing the Curie point nearer. No such permittivity has a check against measurements.", "A finer k-mesh moved a soft mode's force constant by up to 0.1 eV/Å² in rutile, anatase and SrTiO₃, which is about 3% of a permittivity of 100, and 30% of one of 1,000. Equivalent axes can differ by as much. Four cases were repeated whole on finer meshes, which moved their gaps by under 1%.", "In the first 63 repeats in Quantum ESPRESSO, with other potentials, PBEsol's 1/ε differed by a median 3%. Soft crystals differed more: KTaO₃'s permittivity was about 330 here and 2,500 there, and BaO's 109 and 75.", "The learned potential slightly favours polar forms. Of the first 135 cells that were searched again from another seed, two ended lower, by 1 and 4 meV per formula unit. "], "doubts": ["Some of these results are doubtful; see the notes after them."], "static_permittivity_normal_to_the_film": {"r²SCAN+rVV10": 48.4, "PBEsol": 55.6, "LDA": 90.6}, "static_permittivity_along_a_b_c": {"r²SCAN+rVV10": [49.7, 49.7, 48.4], "PBEsol": [57.0, 57.0, 55.5], "LDA": [89.7, 89.7, 90.5]}, "mean_static_permittivity": {"r²SCAN+rVV10": 49.3, "PBEsol": 56.5, "LDA": 90.0}, "principal_static_permittivities": {"r²SCAN+rVV10": [29.2, 58.3, 60.4], "PBEsol": [34.3, 66.4, 68.9], "LDA": [53.9, 108, 108]}, "optical_permittivity_along_a_b_c": {"PBEsol on the r²SCAN+rVV10 structure": [5.93, 5.93, 5.94], "PBEsol": [6.0, 6.0, 6.01], "LDA": [6.27, 6.27, 6.3]}, "normal to the film": {"static_permittivity's_numerical_range": {"r²SCAN+rVV10": [47.6, 49.3], "PBEsol": [54.4, 56.8], "LDA": [87.7, 93.6]}, "permittivity_between_fields_of_±1_MV_per_cm": {"r²SCAN+rVV10": 52.3, "PBEsol": 64.9, "LDA": 260}, "polarisation_gained_in_each_field_uC_per_cm2": {"r²SCAN+rVV10": [5.39, 3.69], "PBEsol": [7.16, 4.15], "LDA": [40.14, 5.76]}, "energy_stored_in_each_field_J_per_cm3": {"r²SCAN+rVV10": [2.96, 1.77], "PBEsol": [4.18, 1.96], "LDA": [2.61, 2.59]}}, "soft_mode_along_a_b_c_per_cm": {"r²SCAN+rVV10": [175, 175, 177], "PBEsol": [163, 163, 165], "LDA": [157, 157, 157]}, "its_share_of_the_ions'_permittivity": {"r²SCAN+rVV10": [0.23, 0.23, 0.23], "PBEsol": [0.25, 0.25, 0.29], "LDA": [0.76, 0.76, 0.77]}, "the_cell's_lowest_and_highest_optical_vibration_per_cm": {"PBEsol": [100, 768]}, "gap_eV": {"r²SCAN+rVV10": 2.75, "PBEsol": 2.31, "LDA": 2.13, "HSE06": 3.86, "dielectric-dependent hybrid": 3.87}, "dielectric-dependent_hybrid's_share_of_exact_exchange": 0.169, "space_group": {"r²SCAN+rVV10": "R3m, with a polar distortion", "PBEsol": "R3m, with a polar distortion", "LDA": "R3m, with a polar distortion"}, "a_b_c_A": {"r²SCAN+rVV10": [4.006, 4.006, 4.006], "PBEsol": [3.99, 3.99, 3.991], "LDA": [3.948, 3.948, 3.948]}, "angles_deg": {"r²SCAN+rVV10": [89.8, 89.8, 90.0], "PBEsol": [89.9, 89.9, 90.0], "LDA": [89.9, 89.9, 90.0]}, "volume_per_formula_unit_A3": {"r²SCAN+rVV10": 64.28, "PBEsol": 63.53, "LDA": 61.54}, "mean_polar_shift_of_Ti_along_a_b_c_A": {"r²SCAN+rVV10": [-0.106, -0.106, -0.108], "PBEsol": [-0.101, -0.101, -0.103], "LDA": [-0.077, -0.077, -0.077]}, "polarisation_of_the_ions'_shifts_by_formal_charges_uC_per_cm2": {"r²SCAN+rVV10": 23.3, "PBEsol": 22.7, "LDA": 17.6}, "mean_angle_at_the_anions_that_join_octahedra_deg": {"r²SCAN+rVV10": 172.2, "PBEsol": 172.5, "LDA": 174.2}, "as_a_film": {"normal_along_a_b_c": [0.0, 0.0, 1.0], "mean_stress_in_the_plane_GPa": {"r²SCAN+rVV10": 0.0, "PBEsol": 0.0, "LDA": 0.0}, "energy_over_the_stress-free_cell_meV_per_formula_unit": {"r²SCAN+rVV10": 0.1, "PBEsol": 0.2, "LDA": 0.1}}, "what_explains_them_in_r²SCAN+rVV10": {"by_element": {"Ba": {"mean_bond_A": 2.829, "shortest_bond_A": 2.769, "coordination": 11.9, "largest_shift_A": 0.1, "mean_PBEsol_born_charge_along_a_b_c_e": [2.79, 2.79, 2.8]}, "Ti": {"mean_bond_A": 1.952, "shortest_bond_A": 1.878, "coordination": 5.2, "largest_shift_A": 0.18, "mean_PBEsol_born_charge_along_a_b_c_e": [6.2, 6.2, 6.2]}, "O": {"largest_shift_A": 0.03, "mean_PBEsol_born_charge_along_a_b_c_e": [-3.0, -3.0, -3.0]}}, "framework's_bonds": {"ideal": 24, "lost": 0, "new": 0}, "valence_edge": {"over_the_mean_potential_at_the_oxygen_cores_eV": 122.04, "elements'_shares": {"O": 0.99}}, "conduction_edge": {"over_the_mean_potential_at_the_oxygen_cores_eV": 124.78, "elements'_shares": {"Ti": 0.89, "O": 0.09}}}, "changes": {"from": "perovskite BaTiO₃, stress-free", "1000 over the mean static permittivity": {"r²SCAN+rVV10": -0.2, "PBEsol": -0.2, "LDA": -0.1, "methods_agree_on_the_sign": "too close to tell"}, "the gap, in eV": {"r²SCAN+rVV10": 0.0, "PBEsol": -0.01, "LDA": 0.0, "HSE06": -0.01, "dielectric-dependent hybrid": -0.01, "methods_agree_on_the_sign": "too close to tell"}}, "r²SCAN+rVV10_structure": {"cell_A": [[4.006, 4.006, 0.0], [4.006, -4.006, 0.0], [-0.022, -0.022, -8.012]], "fractional_positions": {"Ba": "0.9940 0.0000 0.5030; 0.9940 0.0000 0.0030; 0.4940 0.5000 0.5030; 0.4940 0.5000 0.0030", "Ti": "0.9817 0.5000 0.7593; 0.9817 0.5000 0.2593; 0.4817 0.0000 0.7593; 0.4817 0.0000 0.2593", "O": "0.0054 0.5000 0.4932; 0.0054 0.5000 0.9932; 0.2594 0.2459 0.7472; 0.5054 0.0000 0.4932; 0.2594 0.2459 0.2472; 0.5054 0.0000 0.9932; 0.2594 0.7541 0.7472; 0.2594 0.7541 0.2472; 0.7594 0.2541 0.7472; 0.7594 0.7459 0.7472; 0.7594 0.2541 0.2472; 0.7594 0.7459 0.2472"}}, "notes_on_the_results": {"doubts": ["In the LDA a field of 1 MV/cm seems to switch the cell to another polarisation or form, which may even lie slightly lower, so the permittivity between the fields includes that jump, and may not be reversible.", "In r²SCAN+rVV10, PBEsol and the LDA the cell is polar, so its permittivity may be a frozen ferroelectric's, and far from that at room temperature."]}, "run_times": ["a search with the learned potential PET-MAD, 2 runs (20 atoms): 74 to 81 s each on 16 vCPUs (AMD EPYC).", "PBEsol relaxation in VASP, 8 runs (20 atoms): 166 to 265 s each on 16 vCPUs (AMD EPYC, Intel Xeon).", "PBEsol forces on displaced atoms in VASP, 4 runs (20 atoms): 767 to 931 s each on 16 vCPUs (AMD EPYC, Intel Xeon).", "r²SCAN+rVV10 relaxation in VASP, 2 runs (20 atoms): 628 to 784 s each on 16 vCPUs (AMD EPYC, Intel Xeon).", "PBEsol permittivity and Born charges by perturbation theory in VASP, 3 runs (20 atoms): 855 to 1,120 s each on 16 vCPUs (AMD EPYC, Intel Xeon).", "r²SCAN+rVV10 forces on displaced atoms in VASP, 4 runs (20 atoms): 716 to 979 s each on 16 vCPUs (AMD EPYC).", "r²SCAN+rVV10 relaxation under constant forces in VASP, 2 runs (20 atoms): 858 to 1,243 s each on 16 vCPUs (AMD EPYC, Intel Xeon).", "r²SCAN+rVV10 levels on a fine mesh in VASP (20 atoms): 314 s on 16 vCPUs (Intel Xeon).", "PBEsol relaxation under constant forces in VASP, 2 runs (20 atoms): 234 to 348 s each on 16 vCPUs (AMD EPYC).", "PBEsol levels on a fine mesh in VASP, 3 runs (20 atoms): 118 to 291 s each on 16 vCPUs (AMD EPYC, Intel Xeon).", "LDA relaxation in VASP, 2 runs (20 atoms): 174 to 398 s each on 16 vCPUs (AMD EPYC, Intel Xeon).", "LDA forces on displaced atoms in VASP, 2 runs (20 atoms): 547 to 769 s each on 16 vCPUs (AMD EPYC).", "LDA permittivity and Born charges by perturbation theory in VASP (20 atoms): 600 s on 16 vCPUs (AMD EPYC).", "LDA relaxation under constant forces in VASP, 2 runs (20 atoms): 209 to 524 s each on 16 vCPUs (AMD EPYC, Intel Xeon).", "LDA levels on a fine mesh in VASP (20 atoms): 194 s on 16 vCPUs (AMD EPYC).", "HSE06 single point in VASP, 2 runs (20 atoms): 264 to 410 s each on 32 vCPUs (AMD EPYC, Intel Xeon).", "dielectric-dependent hybrid single point in VASP (20 atoms): 381 s on 32 vCPUs (AMD EPYC)."]}